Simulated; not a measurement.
{"formula": "Sc2CuSi", "space_group": "P2_1/m", "property": "orbital make-up of the electronic states", "method": {"name": "r²SCAN, with Löwdin's projections of the states", "program": "our DFT code", "known_error": "In our tests on 61 crystals, our DFT code and VASP agreed within 0.05 eV on a centre and 1 point on a share nine times in ten, but another choice of orbitals often changes a share by 10 to 60% of itself, and typically moves a centre by 0.1 eV, or by 0.3 for an early metal's d and 0.7 for a metal's p."}, "notes": ["Our DFT code projects the states on free atoms' orbitals, made orthogonal by Löwdin's method, and our own script averages over energy, so counts and shares are approximate.", "A shell's centre is the mean energy of the middle 80% of its filled states, over all its element's atoms, and its marks are the means around their 10% and 90% points. Its count includes its share of the bonds, so a formally empty shell has one too.", "Energies are from the Fermi level, and states are counted down to −12 eV, or −17 for Sc 3d and Si 3p. A shell may have gaps between its marks, so its centre is a mean and needn't be a level. Weight in a distant band can pull a mark far out, and the centre too.", "Densities of states are of both spins, and are converged to about 5%, except beside narrow peaks and in dips. Those at the Fermi level are averaged over about 0.1 eV, so beside a steep edge they take in its tail.", "The rest of the states lies in shells that aren't named, such as most elements' outer s, or in no orbital, as between the atoms. Most metals' empty p shells aren't projected on, so their neighbours' counts and shares take in part of that weight.", "The d shell of Sc is wide enough to take in part of the neighbours' states, so its weight in the filled states and at the Fermi level can be too high."], "caution": "The crystal's structure or ground state is in some doubt; see the notes after the results.", "values": {"filled_shells": {"Sc 3d": {"electrons_per_atom": 1.9, "centre_eV": -1.8, "lower_mark_eV": -5.0, "upper_mark_eV": -0.2}, "Cu 3d": {"electrons_per_atom": 9.7, "centre_eV": -3.6, "lower_mark_eV": -4.2, "upper_mark_eV": -2.8}, "Si 3p": {"electrons_per_atom": 3.6, "centre_eV": -2.71, "lower_mark_eV": -4.9, "upper_mark_eV": -0.9}}, "states_at_the_fermi_level_per_eV_per_atom": 0.61, "mean_states_per_eV_per_atom_in_ranges_from_the_fermi_level": {"−1.5 to 0 eV": 0.63, "−0.3 to 0 eV": 0.51, "0 to 0.3 eV": 0.77, "0 to 1.5 eV": 0.78}, "shares_at_the_fermi_level_percent": {"Sc 3d": 76, "Si 3p": 4, "Cu 3d": 4, "the rest": 16}, "states_at_the_fermi_level_per_eV_per_atom_of_its_element": {"Sc 3d": 0.93, "Cu 3d": 0.094, "Si 3p": 0.1}}, "structure": {"cell": {"a": 5.454, "b": 3.948, "c": 7.108, "beta": 109.27}, "sites": [["Sc", "2e", 0.1992, 0.25, 0.4154], ["Sc", "2e", 0.2104, 0.25, 0.9348], ["Cu", "2e", 0.6328, 0.25, 0.78], ["Si", "2e", 0.6477, 0.25, 0.2897]], "relaxed_in": "r²SCAN", "starting_structure": "a calculated one from the Alexandria database"}, "ground_state": {"method": "r²SCAN", "program": "our DFT code", "energy_above_hull_meV_per_atom": 36, "magnetic_order": "ferromagnetic"}, "notes_on_the_results": {"notes": ["Within 1.5 eV of the Fermi level the density of states, per eV and atom and averaged over about 0.1 eV, is highest (0.97) at +0.75 eV. It stays above half of that from −0.38 to +1.48 eV. Within 1.5 eV of the Fermi level it is lowest (0.44) at −0.50 eV.", "The remaining notes are on the crystal's structure and ground state.", "DFT often gives a metal weak moments that the real one lacks, so this one's may not be real."]}, "run_times": {"this_property": ["Our DFT code, r²SCAN single point with density of states (8 atoms, 378 k-points, 2,210-point k-mesh for the density of states, spin-polarised): 89 s on 16 vCPUs (AMD EPYC)."]}}